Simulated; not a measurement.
{"property": "how strain changes a hop's barrier", "host": "bixbyite Sc2O3", "formula": "Sc2O3", "defect": "an interstitial Na", "symbol": "Na_i", "method": "Plane-wave PAW DFT, in a supercell of 160 sites with one k-point away from Γ, Gaussian smearing of 0.01 eV and no symmetry, at 0 K and without vibrations, dispersion or spin–orbit coupling. The starts are the lowest form and the highest saddle of the lowest path for long-range travel that a search with elastic bands had found in r²SCAN, without strain and with an older build. r²SCAN relaxed the atoms to 0.005 eV/Å without strain, and to 0.01 at each strain of the series. The saddle, to twice those forces, came from a minimum-mode search that tested its curvature and order once but not its ends, and was mostly followed by relaxations across that mode and our own Newton steps along it. HSE06 and PBEsol each moved the atoms again, without strain. Each method has its own lattice and elastic constants, and its cutoff's middle is 570 eV in r²SCAN, 510 eV in HSE06 and 510 eV in PBEsol. Each relaxed cell was searched for lower electronic states. A strained one starts from the unstrained structure and magnetic order, so another form may come lower under strain. Dipoles come from the stress less the perfect supercell's, averaged over the defect's own symmetry. Charged formation energies have Kumagai and Oba's correction, with r²SCAN's static permittivity and its slope in the strain. Their dipoles take the band edge's own slope, in place of the program's estimated offset. A barrier is a plain difference of energies.", "known_error": "This kind missed its check against measurements. The main methods missed five measured migration volumes, all small, by 93% of their mean size on average. Only one was in a host with a gap, germanium, where r²SCAN has the right sign but over twice the size. No saddle's anisotropy was checked. A migration volume can depend on the supercell's size, mostly in oxides and Ge. In r²SCAN a larger supercell changed 13 of 77 migration volumes by over 10% and 0.5 Å³, with a median of 19% among those. Ten of them were among the 32 in oxides, and two among the five in Ge.", "definitions": "Strain and stress are positive in tension. The conventional cell's a lies along x and its b in the plane of x and y, and tensors are listed as xx, yy, zz, yz, xz and xy. The elastic dipole is minus the formation energy's slope in the strain, with the atoms' chemical potentials fixed. The relaxation volume is that energy's slope in the pressure, where 1 Å³ is 6.24 meV/GPa. It's the crystal's change of volume at a fixed number of sites. An atom's listed neighbours are only its nearest, and may leave out bonds that are over about a tenth longer. A charged defect's values depend on where its electrons go, and have the Fermi level tied to the valence band's top unless they name the conduction band. Where a strain splits either edge, dipoles and slopes take its mean. The barrier is the saddle's energy over the lowest form's, which needn't lie beside it, and leaves out the defect's formation. The migration dipole is the saddle's less the mean over the lowest form's orientations, and a positive migration volume means that pressure raises the barrier. Under biaxial strain the crystal is a film on the named plane with a free face, and under uniaxial stress a bar along the named direction with free sides, both by linear elasticity. Slopes are for the printed orientation under each equivalent plane or direction. The series takes at each sign the one that lowers the energy most, as if the defect could turn, and does so for the form and the saddle separately, so it gives the easiest copy of this hop, which needn't be enough for long-range travel. The barrier's slopes hold only while a strain splits the lowest form's orientations by less than kT.", "notes": ["This charge needn't be the stable one at a given Fermi level.", "The series changes the barrier by more than the margin at which the search met another form. No such rival was strained, so at the larger strains this needn't be the barrier to travel."], "host_crystal": {"space_group": "Ia-3", "a_b_c_Å": {"r²SCAN": [9.834, 9.834, 9.834], "HSE06": [9.825, 9.825, 9.825], "PBEsol": [9.788, 9.788, 9.788]}, "volume_per_atom_Å3": {"r²SCAN": 11.89, "HSE06": 11.85, "PBEsol": 11.72}, "bulk_modulus_GPa": {"r²SCAN": 182, "HSE06": 182, "PBEsol": 179}, "elastic_constants_in_r²SCAN_GPa": {"C11": 288, "C12": 129, "C44": 93}, "band_gap_eV": {"r²SCAN": 4.44, "HSE06": 5.71, "PBEsol": 3.86}, "gap_under_pressure_meV_per_GPa": {"r²SCAN": 8.3, "HSE06": 8.1, "PBEsol": 6.1}}, "lowest_form": {"charge": 1, "net_spin_μB": 0, "structure_in_r²SCAN": {"point_group_within_0.1_Å": "3", "in_words": "One Na lies between the sites, with 6 O at 2.21 to 2.24 Å and 4 Sc at 2.50 to 2.51 Å.", "nearest_atoms_Å": ["Na 0.00 0.00 0.00", "O 0.08 -2.21 0.00", "O -2.21 0.00 -0.08", "O 0.00 0.08 2.21", "O 2.21 -0.34 -0.02", "O -0.34 0.02 -2.21", "O 0.02 2.21 0.34", "Sc 1.27 -1.40 -1.63", "Sc -1.40 1.63 -1.27", "Sc 1.63 1.27 1.40", "Sc -1.45 -1.45 1.45"]}, "Bader_charges_and_volumes_in_r²SCAN": "Na +0.82 e and 6.1 Å³; the perfect host's O -1.40 e and 14.1 Å³; the perfect host's Sc +2.10 e and 8.6 Å³", "elastic_dipole_eV": {"r²SCAN": [8.2, 8.2, 8.2, -0.1, -0.1, 0.1], "HSE06": [8.3, 8.3, 8.3, -0.1, -0.1, 0.1], "PBEsol": [8.4, 8.4, 8.4, -0.1, -0.1, 0.1]}, "relaxation_volume_Å3": {"r²SCAN": 7.2, "HSE06": 7.3, "PBEsol": 7.5}, "relaxation_volume_with_the_Fermi_level_at_the_conduction_band_Å3": {"r²SCAN": 8.6, "HSE06": 8.6, "PBEsol": 8.5}}, "saddle": {"charge": 1, "net_spin_μB": 0, "structure_in_r²SCAN": {"point_group_within_0.1_Å": "1", "in_words": "One Na lies between the sites, with 3 O at 1.96 to 2.01 Å, 2 Sc at 2.44 to 2.49 Å and 2 Sc at 2.64 to 2.76 Å. The host's other largest moves are Sc by 0.44 Å and O by 0.30 Å.", "nearest_atoms_Å": ["Na 0.00 0.00 0.00", "O 0.42 1.63 1.00", "O -1.70 -0.46 0.92", "O 0.67 -1.05 -1.57", "Sc 2.27 0.56 -0.69", "Sc -0.97 -2.21 -0.58", "Sc -0.61 0.55 2.51", "Sc -0.54 0.42 -2.67"]}, "Bader_charges_and_volumes_in_r²SCAN": "Na +0.81 e and 6.5 Å³", "elastic_dipole_eV": {"r²SCAN": [11.4, 14.3, 16.7, 4.5, -4.3, 2.8], "HSE06": [11.7, 14.3, 16.8, 4.7, -4.3, 3.0], "PBEsol": [10.8, 15.0, 16.7, 4.2, -4.6, 2.2]}, "relaxation_volume_Å3": {"r²SCAN": 12.4, "HSE06": 12.5, "PBEsol": 12.6}, "relaxation_volume_with_the_Fermi_level_at_the_conduction_band_Å3": {"r²SCAN": 13.8, "HSE06": 13.8, "PBEsol": 13.6}}, "hop": {"largest_moves_between_its_ends": "Na by (1.2, -1.3, 1.2) Å", "barrier_eV": {"r²SCAN": 1.57, "HSE06": 1.53, "PBEsol": 1.5}, "migration_dipole_eV": {"r²SCAN": [3.2, 6.1, 8.5, 4.5, -4.3, 2.8], "HSE06": [3.4, 6.0, 8.4, 4.7, -4.3, 3.0], "PBEsol": [2.4, 6.6, 8.3, 4.2, -4.6, 2.2]}, "migration_volume_Å3": {"r²SCAN": 5.2, "HSE06": 5.2, "PBEsol": 5.1}, "slopes_of_the_barrier": {"meV_per_%_of_biaxial_strain": {"(0 0 1)": {"r²SCAN": -17, "HSE06": -20, "PBEsol": -13}, "(0 1 0)": {"r²SCAN": -62, "HSE06": -66, "PBEsol": -47}, "(1 0 0)": {"r²SCAN": -117, "HSE06": -114, "PBEsol": -126}}, "meV_per_%_of_strain_under_uniaxial_stress": {"[1 1 0]": {"r²SCAN": -41, "HSE06": -45, "PBEsol": -32}, "[1 -1 0]": {"r²SCAN": 28, "HSE06": 30, "PBEsol": 22}, "[1 0 -1]": {"r²SCAN": -76, "HSE06": -78, "PBEsol": -74}, "[1 0 1]": {"r²SCAN": 29, "HSE06": 28, "PBEsol": 39}, "[0 1 -1]": {"r²SCAN": 11, "HSE06": 14, "PBEsol": 4}, "[0 1 1]": {"r²SCAN": -100, "HSE06": -101, "PBEsol": -100}}}, "classical_rates_with_an_assumed_prefactor_of_1e13_per_s": {"at_400_°C": {"log10_of_hops_per_s": {"r²SCAN": 1.2, "HSE06": 1.5, "PBEsol": 1.8}, "factor_at_1_GPa_of_pressure": {"r²SCAN": 0.57, "HSE06": 0.57, "PBEsol": 0.58}, "range_of_the_methods_in_decades": 0.5}}}, "agreement_of_the_methods": "Each of the defect's volumes and slopes has 3 methods. Of the 14 that aren't close to zero, they agree on every sign, and their range is a median 7% of the largest size.", "series_in_r²SCAN": {"hydrostatic_pressure": {"volume_change_%": [-1.5, 0.0, 1.5], "pressure_GPa": [2.83, 0.0, -2.64], "lowest_form": {"mean_distance_from_Na_to_its_6_nearest_O_Å": [2.212, 2.226, 2.24]}, "saddle": {"mean_distance_from_Na_to_its_3_nearest_O_Å": [1.975, 1.985, 1.995]}, "barrier_eV": [1.664, 1.574, 1.486]}, "biaxial_strain_on_(0 0 1)_unless_another_is_named": {"strain_%": [-2.0, -1.0, 0.0, 1.0, 2.0], "stress_GPa": [-6.42, -3.11, 0.0, 2.92, 5.64], "volume_change_per_unit_strain": 1.1, "lowest_form": {"mean_distance_from_Na_to_its_6_nearest_O_Å": [2.206, 2.216, 2.226, 2.236, 2.247]}, "saddle": {"plane": ["(0 0 1)", "(0 0 1)", null, "(1 0 0)", "(1 0 0)"], "mean_distance_from_Na_to_its_3_nearest_O_Å": [1.989, 1.986, 1.985, 2.009, 2.03]}, "barrier_eV": [1.576, 1.583, 1.574, 1.435, 1.265]}, "uniaxial_stress_along_[1 1 0]_unless_another_is_named": {"strain_%": [-1.0, 0.0, 1.0], "stress_GPa": [-2.34, 0.0, 2.25], "volume_change_per_unit_strain": 0.42, "lowest_form": {"direction": ["[1 -1 0]", null, "[1 1 0]"], "mean_distance_from_Na_to_its_6_nearest_O_Å": [2.221, 2.226, 2.228]}, "saddle": {"direction": ["[1 0 1]", null, "[0 1 1]"], "mean_distance_from_Na_to_its_3_nearest_O_Å": [1.994, 1.985, 1.998]}, "barrier_eV": [1.534, 1.574, 1.472]}}, "run_times": ["r²SCAN relaxation and search for lower states of the perfect supercell, in the DFT code (160 atoms): 311 s on 8 vCPUs (AMD EPYC).", "r²SCAN relaxation and search for lower states, in the DFT code (161 atoms): 370 s on 8 vCPUs (AMD EPYC).", "r²SCAN relaxations and searches for lower states under strain of the perfect supercell, in the DFT code, 7 runs (160 atoms): 551 to 1,121 s each on 8 vCPUs (AMD EPYC).", "r²SCAN relaxations and searches for lower states under strain, in the DFT code (161 atoms): 3,622 s on 8 vCPUs (Intel Xeon).", "r²SCAN saddle search and search for lower states, in the DFT code (161 atoms): 3,945 s on 8 vCPUs (Intel Xeon).", "r²SCAN saddle searches and searches for lower states under strain, in the DFT code (161 atoms): 4,156 s on 8 vCPUs (Intel Xeon).", "HSE06 relaxation and search for lower states of the perfect supercell, in the DFT code (160 atoms): 33 s on one H200.", "HSE06 relaxation and search for lower states, in the DFT code (161 atoms): 34 s on one H100.", "HSE06 saddle search and search for lower states, in the DFT code (161 atoms): 42 s on one H100.", "PBEsol relaxation and search for lower states of the perfect supercell, in the DFT code (160 atoms): 114 s on 8 vCPUs (AMD EPYC).", "PBEsol relaxation and search for lower states, in the DFT code (161 atoms): 220 s on 8 vCPUs (Intel Xeon).", "PBEsol saddle search and search for lower states, in the DFT code (161 atoms): 313 s on 8 vCPUs (AMD EPYC)."]}